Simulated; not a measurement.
{"formula": "C6H10", "space_group": "P-1", "property": "refractive index and optical absorption", "method": {"name": "r²SCAN+rVV10 by independent particles, moved to HSE06's gap, without excitons, local fields, phonons or spin–orbit coupling", "program": "dft", "known_error": "In our tests on three crystals of molecules or rare-gas atoms the refractive index was 6 to 9% too high, partly because their relaxed cells are denser than the measured ones."}, "notes": ["Local fields, which are strong in a molecule or a molecular ion, would lower the index most along its bonds, and can halve the birefringence.", "The onsets rest on HSE06's gap, which is too narrow in such crystals, and leave out excitons, which lower a real edge and so take back much of that error, or reverse it. In our two tests, that gap lay 0.3 and 0.4 eV above the measured edge of absorption.", "Coordinates of k are in the reciprocal axes of the conventional cell.", "The remaining notes are on the crystal's structure and ground state.", "In a crystal of molecules, the gap in r²SCAN+rVV10 was typically 35 to 45% narrower than by G₀W₀ in our tests."], "structure": {"cell": {"a": 6.245, "b": 6.325, "c": 7.294, "alpha": 79.5, "beta": 71.09, "gamma": 61.66}, "sites": [["C", "2i", 0.0035, 0.4972, 0.2412], ["C", "2i", 0.0624, 0.2365, 0.2668], ["C", "2i", 0.167, 0.5793, 0.2347], ["C", "2i", 0.3129, 0.0804, 0.3176], ["C", "2i", 0.4328, 0.4178, 0.2449], ["C", "2i", 0.486, 0.8394, 0.8016], ["H", "2i", 0.0648, 0.1774, 0.133], ["H", "2i", 0.0925, 0.7853, 0.62], ["H", "2i", 0.1083, 0.7719, 0.2195], ["H", "2i", 0.1844, 0.3764, 0.7724], ["H", "2i", 0.2837, 0.098, 0.4715], ["H", "2i", 0.3023, 0.9598, 0.7749], ["H", "2i", 0.3755, 0.8907, 0.2968], ["H", "2i", 0.4473, 0.4212, 0.3907], ["H", "2i", 0.4374, 0.515, 0.8549], ["H", "2i", 0.4622, 0.8467, 0.9564]], "relaxed_in": "r²SCAN+rVV10", "starting_structure": "a measured one, of the deuterated compound, from the Crystallography Open Database"}, "values": {"refractive_index_at_long_wavelengths": 1.66, "electronic_permittivity": 2.75, "refractive_index_at_589_nm": 1.68, "refractive_index_at_589_nm_by_polarisation": {"nearly perpendicular to the ab plane": 1.6, "at 49° from b": 1.64, "at 20° from a": 1.79}, "birefringence_at_long_wavelengths": 0.17, "birefringence_at_589_nm": 0.189, "abbe_number": 46, "onset_of_direct_absorption_at_1_per_μm_eV": 5.85, "onset_above_band_gap_eV": 0.02, "onset_of_direct_absorption_at_10_per_μm_eV": 5.88, "direct_absorption_at_589_nm_per_μm": 0, "efficiency_of_an_ideal_solar_cell_0.5_μm_thick_by_direct_absorption_percent": 0.0}, "ground_state": {"method": "r²SCAN+rVV10", "program": "dft", "energy_above_hull_meV_per_atom": 98, "magnetic_order": "none"}, "notes_on_the_results": {"notes": ["Every transition is moved up by 0.96 eV, which makes the least direct gap 5.85 eV, as in HSE06. That is also its band gap, to within 0.02 eV.", "The transition across r²SCAN+rVV10's least direct gap, at the zone-boundary point k = (0.5, 0, 0), is allowed: its Kane energy 2|p|²/m is 2.32 eV, as a mean over polarisations.", "Some polarisation reaches 1 per μm at 5.85 eV, and at 6.64 eV all of them do, a spread of 0.79 eV. The first polarisation lies at 21° from a and the last at 49° from b, 88° apart.", "Up to 13 eV, the mean ε₂, smoothed by 0.1 eV, has a peak of 2.5 at 6.2 eV.", "The remaining notes are on the crystal's structure and ground state.", "Its volume ends 5% smaller than in the measured structure from which it began. The calculation leaves out thermal and zero-point expansion."]}, "run_times": {"this_property": ["HSE06 single point with band energies (32 atoms, 3×3×3 k-mesh, bands at 9 k-points): 18 s on 16 vCPUs (Intel Xeon).", "r²SCAN+rVV10 single point with independent-particle optics (32 atoms, 80 k-points, 101 bands, k·p interpolation between the k-points): 27 s on 16 vCPUs (Intel Xeon).", "r²SCAN+rVV10 single point with independent-particle optics (32 atoms, 80 k-points, 1 k-point for the optics, 48 empty bands): 16 s on 16 vCPUs (Intel Xeon).", "Together these used 16 vCPU-minutes."]}}